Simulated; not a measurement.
{"formula": "BaSrIn2", "space_group": "Fm-3m", "property": "optical response and colour of a metal", "method": {"name": "r²SCAN", "program": "dft", "known_error": "In our tests on 21 metals, its reflectance near 633 nm missed the measured one by 4 percentage points in the median, but by 19 to 28 in copper, TiN and AuAl₂, and in an earlier test by 38 in VN."}, "notes": ["The spectrum is that of independent particles, without local fields or spin–orbit coupling. The free electrons' damping isn't calculated, but taken as 0.1 eV. The transitions between bands are smeared by 0.1 eV, and their lifetimes, which would smooth peaks and dips, are left out.", "A reflectance is a flat surface's at normal incidence, and the colour is that of its mirror reflection in daylight. They and ε are means over polarisations. The film is free-standing and has that mean ε, and the sunlight is AM1.5G. The sphere is far smaller than the wavelength, and a value for a range is a mean over photon energy. The dip is the lowest clear local minimum from 390 to 750 nm, and its place is only rough.", "The lowest plasmon is taken as the first energy at which ε₁ rises through zero with an ε₂ under 2, or under 5 if that zero is sharp. The strongest peak of energy loss can lie far higher. Over 8 eV ε₁ often grazes zero, so the plasmon can be many eV wide, and another zero could have counted. Its energy hasn't been tested against measurement."], "caution": "The crystal's structure or ground state is in some doubt; see the notes after the results.", "structure": {"cell": {"a": 8.331}, "sites": [["Ba", "4a", 0, 0, 0], ["Sr", "4b", 0.5, 0.5, 0.5], ["In", "8c", 0.25, 0.25, 0.25]], "relaxed_in": "r²SCAN", "starting_structure": "a calculated one from the Alexandria database"}, "values": {"unscreened_plasma_energy_of_free_electrons_eV": 4.22, "lowest_plasmon_eV": 9.52, "interband_onset_eV": null, "reflectance_percent": {"450 nm": 64, "550 nm": 63, "633 nm": 59, "650 nm": 58}, "permittivity_at_633_nm": {"ε1": -6.1, "ε2": 16}, "dip_in_reflectance": {"wavelength_nm": 690, "reflectance_percent": 57}, "interband_ε2": {"0.5 eV": 53, "0.75 eV": 21, "1 eV": 15, "1.25 eV": 17, "1.5 eV": 17, "2 eV": 15, "3 eV": 4.4, "5 eV": 4.2}, "plasmonic_quality_−ε1/ε2_at_633_nm": 0.39, "colour_CIELAB": {"L*": 83, "a*": -3, "b*": -2, "C*": 4}, "sunlight_absorbed_by_an_opaque_piece_percent": 35, "daylight_through_a_10_nm_film_percent": 31, "absorption_of_a_small_sphere_in_water_um2_per_um3": {"400 to 700 nm": 30, "700 to 1350 nm": 7.6}, "mean_interband_ε2_from_800_to_2500_nm": 21}, "ground_state": {"method": "r²SCAN", "program": "dft", "energy_above_hull_meV_per_atom": 46, "magnetic_order": "none"}, "notes_on_the_results": {"notes": ["The mean ε₁ first rises through zero at 3.90 eV, but with an ε₂ of 3.4 that is too damped to count as a plasmon. With such a loss a zero counts only if its width is under a fifth of its energy, and this one's width is 1.47 eV. The lowest zero that is sharp, or has little loss, is the plasmon at 9.52 eV.", "Up to 8 eV, the mean ε₂ of the transitions between bands has local peaks of 5.7 at 4.2 eV, 5.3 at 4.7 eV and 2.8 at 6.9 eV. It is already over 1 at 0.3 eV, the lowest energy that is looked at, so no onset is given. A clear window, in which it stays under 1 just above the plasmon, is looked for only where the plasmon lies under 5 eV.", "Between 0.5 and 5 eV, a small sphere of it in water absorbs with its most prominent peak at 3.50 eV, where its cross-section for each volume is 113 μm² per μm³ and ε is −2.6 + 3.0i. The sphere's plasmon needs ε₁ near −3.5 and a small ε₂.", "The remaining notes are on the crystal's structure and ground state.", "Another structure of this formula, one from Alexandria in space group P4/mmm, lies 17 meV per atom below the crystal."]}, "run_times": {"this_property": ["r²SCAN single point with independent-particle optics (4 atoms, 432 k-points, 73 bands, k·p interpolation between the k-points): 14 s on 4 vCPUs (AMD EPYC)."]}}